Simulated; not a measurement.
{"formula": "Li2CeMgSe4", "space_group": "P2/m", "property": "spin–orbit splittings at the band edges", "method": {"name": "r²SCAN with spin–orbit coupling", "program": "dft", "known_error": "In our tests on 11 semiconductors with no atom heavier than tellurium, r²SCAN's split-off energies were typically 5% under the measured ones (in Carrier and Wei, arXiv:cond-mat/0403409), while its gaps are usually too narrow, and its spin splittings have had only one test against measurement (Sakano et al., arXiv:1205.3005)."}, "notes": ["The bands, and so the gap, were made self-consistent with spin–orbit coupling, with no atom moved.", "The crystal has an inversion, which with time reversal keeps every level twofold, so no band's spins are split.", "Coordinates of k are in the reciprocal axes of the conventional cell.", "The remaining notes are on the crystal's structure and ground state.", "r²SCAN leaves the 4f electron of trivalent Ce at the Fermi level, which can make an insulator a metal. A partly filled 4f shell has several states in r²SCAN, and a calculation can end in one that is up to 0.1 eV per atom above the lowest."], "caution": "The crystal's structure or ground state is in some doubt; see the notes after the results.", "structure": {"cell": {"a": 6.824, "b": 4.065, "c": 6.819, "beta": 109.16}, "sites": [["Li", "1a", 0, 0, 0], ["Li", "1f", 0, 0.5, 0.5], ["Ce", "1e", 0.5, 0.5, 0], ["Mg", "1g", 0.5, 0, 0.5], ["Se", "2m", 0.2457, 0, 0.7454], ["Se", "2n", 0.2578, 0.5, 0.2612]], "relaxed_in": "r²SCAN", "starting_structure": "a calculated one from the Alexandria database"}, "values": {"r²SCAN_gap_without_the_coupling_eV": 0.91, "r²SCAN_gap_with_the_coupling_eV": 0.79, "valence_top_at": "zone-boundary point k = (0, 0.5, 0)", "conduction_bottom_at": "zone-boundary point k = (0.5, 0.5, −0.5)", "valence_spin_splitting_meV": 0, "valence_spin_splitting_coefficient_α_eV_Å": 0, "conduction_spin_splitting_meV": 0, "conduction_spin_splitting_coefficient_α_eV_Å": 0}, "ground_state": {"method": "r²SCAN", "program": "dft", "energy_above_hull_meV_per_atom": 37, "magnetic_order": "none"}, "notes_on_the_results": {"notes": ["Without the coupling, neither edge is a threefold level that lies clear of the other bands, so no split-off energy is given.", "The remaining notes are on the crystal's structure and ground state.", "At its size, the gap in r²SCAN is typically 20 to 40% too narrow, by our tests, and can be under half the real one.", "Its Ce comes out tetravalent, with no moment, which is doubtful in a compound without N, O, F or Cl: in our tests Ce was trivalent in all 30 such compounds that had a gap and a measured structure, though most of their formulas ask for that. So the real crystal, if it exists, may have moments on Ce, and then a narrower gap or none, whatever the method's usual error."]}, "run_times": {"this_property": ["r²SCAN+SOC single point with band energies (8 atoms, 96 k-points, with a search for the band edges over many further k-points): 10 s on 16 vCPUs (Intel Xeon)."]}}